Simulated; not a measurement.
{"formula": "SrCa2Se3", "space_group": "P-3m1", "property": "point defect", "of": {"defect": "Br on Se's site", "site": ["Se", "1b", 0, 0, 0.5]}, "method": {"name": "HSE06 supercell at one k-point, with the atoms held where r²SCAN+rVV10 left them after a search in PBEsol, and corrected for its size", "program": "VASP 6.6.1, with our DFT code for the band gap and the permittivities, and pydefect 0.10.1 for the correction"}, "notes": ["Only the nearest neighbours are listed, so longer bonds may be left out.", "The remaining notes are on the crystal's structure and ground state.", "The gap in r²SCAN+rVV10 is typically 20 to 30% too narrow, by our tests."], "caution": "Some of these results are doubtful; see the notes after them.", "values": {"host_band_gap_eV": 2.97, "stable_charges": [1, 0], "transition_levels": [{"charges": "+1/0", "above_valence_band_eV": 2.92, "below_conduction_band_eV": 0.05, "kind": "shallow donor"}]}, "structure": {"cell": {"a": 4.255, "c": 10.437}, "sites": [["Sr", "1a", 0, 0, 0], ["Ca", "2d", "1/3", "2/3", 0.3388], ["Se", "1b", 0, 0, 0.5], ["Se", "2d", "1/3", "2/3", 0.8217]], "relaxed_in": "r²SCAN+rVV10", "starting_structure": "a calculated one from the Open Quantum Materials Database"}, "ground_state": {"method": "r²SCAN+rVV10", "program": "our DFT code", "energy_above_hull_meV_per_atom": 9, "magnetic_order": "none"}, "notes_on_the_results": {"notes": ["Charges from +1 to −1 were calculated, in a supercell of 54 atoms whose images lie 12.8 Å apart. There, at one mean-value k-point, away from Γ, VASP relaxed ten defect structures with PBEsol, and then, with r²SCAN+rVV10, the best at each charge that the defect held. A relaxation stops, often at its first step in the second functional, once it is predicted to gain under 4 meV more in the first or 8 meV in the second, and that gain is counted. One that runs out of steps may have up to 50 meV left. The size correction (after Kumagai and Oba) uses a static permittivity of 10.6 to 10.7 by axis. Of two sites it is on the one that is lowest at a charge of +1, by 0.01 eV in PBEsol. Its other charges were started only there, and on another site its levels may differ.", "VASP then ran HSE06 on two of the defect's structures and on the perfect cell, with the atoms held. Those are the states that were stable in r²SCAN or might become so, and the hybrid hasn't tested any other charge. The valence-band top is the perfect cell's highest level, moved by r²SCAN's step from its k-point to the true top, and the gap of 3.0 eV is HSE06's by our DFT code.", "As the Fermi level rises through the gap, the defect's charge goes from +1 to 0. (+1/0) is shallow: no deeper state of its electron was found, and a hydrogen-like model with a calculated band mass of 0.39 free-electron masses binds it by roughly 0.047 eV. No negative state was found to be stable in the gap.", "Counting from the valence-band top, the study from r²SCAN+rVV10's energies, in the same gap, has (+1/0) shallow, about 0.047 eV from the conduction-band bottom by a hydrogen-like model.", "At a charge of +1, it has 6 Ca at 3.11 Å, where Se had 6 Ca at 2.98 Å.", "In HSE06 some of the charge is in a band at a charge of 0, so that state is left out.", "At a charge of −1 the extra electrons spread widely from each of the search's usual starting structures that settled in PBEsol, whose conduction band lies too low. So three distorted starting structures were relaxed again at a k-point where that band lies 0.55 eV higher. None gave a settled structure with those electrons localised in the gap. A DX centre isn't ruled out.", "These further numbers aren't settled. A state at a charge of 0 isn't counted, since some of the charge is in a band. If it is counted, then by HSE06's own states, at +1 and 0, (+1/0) lies 0.06 eV inside the conduction band. The energy of so spread an electron depends on the cell. At its one k-point, the perfect crystal's lowest empty level lies 0.32 eV above the conduction-band bottom, and the electron gains up to 0.09 eV by exchange with itself.", "A shallow level's depth isn't the hybrid's own, since the model takes its mass and permittivity from the study in r²SCAN. HSE06 often makes so wide a gap too narrow, by a few tenths of an eV or, in the widest, by over 2 eV, so levels may lie further from one edge or both than is given, and one just inside the true gap may be missed."], "on_the_method": {"known_error": "Twenty donors' levels were 0.13 eV from measured ones on average, but the eight deeper than 0.1 eV were 0.3 off and the worst 1.2."}}, "run_times": {"this_property": ["Our DFT code, r²SCAN single point, 2 runs (6 atoms): 6 s (81 k-points) and 8 s (243 k-points) on 4 vCPUs (AMD EPYC).", "Our DFT code, r²SCAN single point with band energies, 2 runs (6 atoms, 81 k-points): 7 s (bands at 11 k-points) and 13 s (bands at 58 k-points) on 4 vCPUs (AMD EPYC).", "Our DFT code, HSE06 single point with band energies (6 atoms, 81 k-points, bands at 1 k-point): 24 s on 16 vCPUs (AMD EPYC).", "Our DFT code, r²SCAN single point with band energies (6 atoms, 144 k-points, bands at 4 k-points): 8 s on 4 vCPUs (Intel Xeon).", "Our DFT code, r²SCAN DFPT Γ-point phonons, permittivity and Born charges with their ground state (6 atoms, 81 k-points, further k-points of its own for the field's response): 14 s on 16 vCPUs (AMD EPYC).", "pydefect, finite-size charge corrections, 10 runs: 1 to 2 s each on 4 vCPUs, summing to 17 s.", "Its runs, timed or not, include those on the perfect crystal, and the semilocal search for the defect's structures."]}}